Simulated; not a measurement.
{"formula": "CdS", "space_group": "P6_3mc", "property": "phonon spectrum", "method": {"name": "harmonic phonons by finite displacements in r²SCAN+rVV10", "program": "The DFT code for the forces and phonopy 4.13 for the interpolation, with our own scripts for the force constants and sums", "known_error": "In our tests of r²SCAN on insulators without moments, the highest optical frequency at Γ, without any longitudinal shift, was typically 1.3% from the measured one (91 crystals) and the entropy at 298 K 1.2% (62), with nine in ten within about 6 and 4%, but one soft polar mode was 30% too low."}, "notes": ["The force constants are from frozen waves at 8 distinct wavevectors, on a superlattice that is at least 13 Å across.", "The LO–TO splitting is from Born charges and ε∞ found by perturbation theory with r²SCAN.", "The sums over the modes are given whether or not the crystal survives to each temperature, and leave out anharmonicity and thermal expansion.", "An instability between the calculated wavevectors could be missed, as could a weak one to a uniform strain.", "The Debye temperature is that of a Debye spectrum with the same mean frequency, and can lie far from the usual one, which rests on the sound waves.", "The dispersion's lines are in the reciprocal axes of the conventional cell, and run from Γ up to the wave that doubles the primitive cell. A point with * is interpolated, which is least sure for the lowest branches, and can make a real mode imaginary. At ζ = 0 the longitudinal modes have their shift for that direction.", "The remaining notes are on the crystal's structure and ground state.", "The gap in r²SCAN+rVV10 is typically 20 to 30% too narrow, by our tests."], "structure": {"cell": {"a": 4.146, "c": 6.731}, "sites": [["Cd", "2b", "1/3", "2/3", 0], ["S", "2b", "1/3", "2/3", 0.3773]], "relaxed_in": "r²SCAN+rVV10", "starting_structure": "a measured one from the Crystallography Open Database"}, "values": {"has_imaginary_modes": false, "highest_frequency_cm-1": 302, "optical_frequencies_at_gamma_cm-1": [40, 40, 134, 229, 238, 238, 252, 252, 300], "frequencies_at_zone_boundary_cm-1": {"A": [33, 33, 33, 33, 98, 98, 245, 245, 245, 245, 297, 297], "M": [38, 52, 60, 70, 127, 140, 256, 259, 276, 278, 291, 301], "L": [47, 47, 49, 49, 142, 142, 266, 266, 266, 266, 296, 296]}, "dispersion_cm-1": {"(ζ, 0, 0)": {"ζ = 0": [0, 0, 0, 40, 40, 134, 229, 238, 252, 252, 300, 300], "ζ = 1/8*": [18, 20, 43, 48, 58, 132, 232, 241, 256, 261, 298, 299], "ζ = 1/4": [31, 38, 50, 72, 89, 132, 241, 247, 265, 277, 294, 300], "ζ = 3/8*": [37, 52, 53, 72, 116, 138, 252, 253, 273, 281, 292, 301], "ζ = 1/2": [38, 52, 60, 70, 127, 140, 256, 259, 276, 278, 291, 301]}, "(ζ, ζ, 0)": {"ζ = 0": [0, 0, 0, 40, 40, 134, 229, 238, 252, 252, 300, 300], "ζ = 1/6*": [42, 45, 59, 71, 95, 132, 244, 255, 269, 278, 294, 298], "ζ = 1/4": [57, 59, 68, 71, 119, 135, 258, 268, 278, 279, 290, 299], "ζ = 1/3*": [64, 66, 66, 72, 130, 130, 269, 269, 280, 284, 284, 302], "ζ = 1/2": [38, 52, 60, 70, 127, 140, 256, 259, 276, 278, 291, 301]}, "(0, 0, ζ)": {"ζ = 0": [0, 0, 0, 40, 40, 134, 238, 238, 252, 252, 296, 300], "ζ = 1/8*": [10, 10, 28, 40, 40, 132, 238, 238, 251, 251, 296, 300], "ζ = 1/4*": [20, 20, 39, 39, 54, 125, 240, 240, 250, 250, 296, 299], "ζ = 3/8*": [27, 27, 37, 37, 78, 114, 242, 242, 247, 247, 297, 298], "ζ = 1/2": [33, 33, 33, 33, 98, 98, 245, 245, 245, 245, 297, 297]}}, "density_of_states": {"bin_width_cm-1": 20, "percent_of_modes": [0, 4, 20, 10, 1, 3, 11, 1, 0, 0, 0, 1, 12, 18, 18, 1]}, "mean_frequency_cm-1": 175, "mean_frequency_by_element_cm-1": {"Cd": 100, "S": 251}, "debye_temperature_of_the_mean_frequency_K": 336, "widest_gap_cm-1": 86, "branch_groups": [{"branches": 6, "range_cm-1": [0, 143], "kinetic_energy_percent": {"Cd": 89, "S": 11}}, {"branches": 6, "range_cm-1": [229, 302], "kinetic_energy_percent": {"S": 89, "Cd": 11}}], "zero_point_energy_meV_per_atom": 32.6, "vibrational_free_energy_meV_per_atom": {"50 K": 31, "100 K": 26, "200 K": 3, "298 K": -29, "600 K": -172, "1000 K": -420}, "vibrational_entropy_J_per_K_mol_atoms": {"50 K": 6.6, "100 K": 14.7, "200 K": 27.5, "298 K": 36.4, "600 K": 53.1, "1000 K": 65.7}, "isochoric_heat_capacity_J_per_K_mol_atoms": {"50 K": 8.8, "100 K": 15.1, "200 K": 21.2, "298 K": 23.1, "600 K": 24.5, "1000 K": 24.8}, "isochoric_specific_heat_at_298_K_J_per_g_K": 0.32, "mean_on_site_force_constant_N_per_m": {"Cd": 98, "S": 128}, "rms_displacement_along_one_axis_at_298_K_Å": {"Cd": 0.137, "S": 0.122}, "rms_displacement_along_one_axis_at_0_K_Å": {"Cd": 0.047, "S": 0.054}, "rms_displacement_by_axis_at_298_K_Å": {"Cd": {"c": 0.14, "perpendicular to c": 0.135}, "S": {"c": 0.124, "perpendicular to c": 0.122}}}, "measured": ["Measured: Debye temperature 215 K (hexagonal).", "Measured: Debye temperature 215 K (from elastic constants, low-temperature limit, T = 0).", "Measured: Debye temperature 219.32 K (wurtzite, from elastic constants).", "Measured: heat capacity 49.62 J/(mol K), or 24.81 J/(K·mol of atoms) (300 K).", "Measured: heat capacity 47.6 J/(mol K), or 23.8 J/(K·mol of atoms) (300 K).", "Measured on CdS (F-43m): highest zone-centre phonon 246 cm⁻¹ (film, 4.1 nm, 100 K, in situ resonant Raman).", "Measured: standard entropy 71 J/(mol K) (wurtzite, 298 K).", "Measured: standard entropy 69 J/(mol K) (298 K)."], "ground_state": {"method": "r²SCAN+rVV10", "program": "dft", "energy_above_hull_meV_per_atom": 0, "magnetic_order": "none"}, "notes_on_the_results": {"notes": ["The optical frequencies at Γ are without the shift of the longitudinal modes, which takes none above the highest.", "The zone's boundary is listed only where a wave doubles the cell. The softest mode there has 81% of its kinetic energy on Cd and 19% on S, and moves the atoms mostly perpendicular to c."]}, "run_times": {"this_property": ["r²SCAN+rVV10 single point, 5 runs (4 atoms, 384 k-points): 17 to 71 s each on 4 vCPUs (Intel Xeon), summing to 4.5 min.", "r²SCAN+rVV10 single point, 24 runs: from 28 s (8 atoms, 192 k-points) to 3.2 min (16 atoms, 96 k-points) on 16 vCPUs (Intel Xeon), summing to 26 min.", "r²SCAN DFPT permittivity and Born charges with their ground state (4 atoms, 196 k-points, 600-point k-mesh for the field's response in a reduced basis): 86 s on 4 vCPUs (Intel Xeon).", "phonopy, phonon spectrum and thermal properties from given force constants (4 atoms): 2 s on 4 vCPUs (AMD EPYC).", "phonopy, phonon density of states from given force constants (4 atoms): 1 s on 4 vCPUs (Intel Xeon).", "phonopy, phonon dispersion from given force constants (4 atoms): 2 s on 4 vCPUs (AMD EPYC).", "Together these used 7.3 vCPU-hours."]}}